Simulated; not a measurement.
{"formula": "AuSn4", "space_group": "Ccce", "property": "optical response and colour of a metal", "method": {"name": "r²SCAN", "program": "dft", "known_error": "In our tests on 21 metals, its reflectance near 633 nm missed the measured one by 4 percentage points in the median, but by 19 to 28 in copper, TiN and AuAl₂, and in an earlier test by 38 in VN."}, "notes": ["The spectrum is that of independent particles, without local fields or spin–orbit coupling. The free electrons' damping isn't calculated, but taken as 0.1 eV. The transitions between bands are smeared by 0.1 eV, and their lifetimes, which would smooth peaks and dips, are left out.", "A reflectance is a flat surface's at normal incidence, and the colour is that of its mirror reflection in daylight. They and ε are means over polarisations. The film is free-standing and has that mean ε, and the sunlight is AM1.5G. The sphere is far smaller than the wavelength, and a value for a range is a mean over photon energy.", "r²SCAN puts the filled d bands of Au too high, so any transitions from them begin too low, in a true metal by some tenths of an eV.", "The lowest plasmon is taken as the first energy at which ε₁ rises through zero with an ε₂ under 2, or under 5 if that zero is sharp. The strongest peak of energy loss can lie far higher. Over 8 eV ε₁ often grazes zero, so the plasmon can be many eV wide, and another zero could have counted. Its energy hasn't been tested against measurement.", "The remaining notes are on the crystal's structure and ground state.", "r²SCAN puts grey tin, the reference for Sn, about 0.1 eV per atom too far below white tin, the metal (against the real difference in Mehl et al., arXiv:2010.07168). So a metal's formation energy can be about 0.1 eV too high for each Sn atom, as our fit to measured intermetallics also finds, with a wide scatter. That changes its energy above the hull only where elemental Sn is a competing phase."], "values": {"unscreened_plasma_energy_of_free_electrons_eV": 5.5, "least_unscreened_plasma_energy_over_polarisations_eV": 5.41, "polarisation_of_plasmon_and_onset": "none, as they are those of the mean ε", "lowest_plasmon_eV": 13.42, "interband_onset_eV": null, "reflectance_percent": {"450 nm": 76, "550 nm": 76, "633 nm": 75, "650 nm": 75}, "permittivity_at_633_nm": {"ε1": -23, "ε2": 39}, "interband_ε2": {"0.5 eV": 99, "0.75 eV": 78, "1 eV": 78, "1.25 eV": 59, "1.5 eV": 52, "2 eV": 37, "3 eV": 14, "5 eV": 3.3}, "plasmonic_quality_−ε1/ε2_at_633_nm": 0.6, "colour_CIELAB": {"L*": 90, "a*": -1, "b*": 0, "C*": 1}, "sunlight_absorbed_by_an_opaque_piece_percent": 24, "daylight_through_a_10_nm_film_percent": 10, "width_of_hyperbolic_range_eV": 0.0, "absorption_of_a_small_sphere_in_water_um2_per_um3": {"400 to 700 nm": 7.3, "700 to 1350 nm": 2.3}, "mean_interband_ε2_from_800_to_2500_nm": 71}, "structure": {"origin_choice": 2, "cell": {"a": 6.574, "b": 11.859, "c": 6.538}, "sites": [["Au", "4a", 0, 0.25, 0.25], ["Sn", "16i", 0.1649, 0.1194, 0.5851]], "relaxed_in": "r²SCAN", "starting_structure": "a measured one from the Crystallography Open Database"}, "ground_state": {"method": "r²SCAN", "program": "dft", "energy_above_hull_meV_per_atom": 80, "magnetic_order": "none"}, "notes_on_the_results": {"notes": ["The free electrons' plasma energy is 5.50 eV (5.7 along a, 5.4 along b and 5.4 along c). With the transitions between bands, the lowest plasmon lies at 13.42 eV, where the mean ε₁ rises through zero and ε₂, with the free electrons' part, is 0.47.", "The mean ε₂ of the transitions between bands is already over 1 at 0.3 eV, the lowest energy that is looked at, so no onset is given. A clear window, in which it stays under 1 just above the plasmon, is looked for only where the plasmon lies under 5 eV.", "At 633 nm, depending on the polarisation, it reflects 73% along a, 76% along b and 76% along c, a contrast of 3 points.", "The absorption of a small sphere of it in water has no strong, clear peak between 0.5 and 5 eV, but rises to 102 μm² per μm³ by 5 eV. The sphere's plasmon needs ε₁ near −3.5 and a small ε₂.", "The remaining notes are on the crystal's structure and ground state.", "The crystal's relaxation began in space group Aea2 with 10 atoms in the primitive cell, and ended within 0.03 Å of the higher symmetry of space group Ccce."]}, "run_times": {"this_property": ["r²SCAN single point with independent-particle optics (10 atoms, 240 k-points, 71 empty bands): 27 min on 4 vCPUs (AMD EPYC)."]}}